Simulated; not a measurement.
{"formula": "LaZnPO", "space_group": "P4/nmm", "property": "lattice thermal conductivity", "of": {"temperature_K": 300}, "method": {"name": "the phonons' Boltzmann equation with three-phonon, four-phonon and isotope scattering, and wave-like tunnelling between branches, on forces from r²SCAN", "program": "The DFT code, phono3py 4.13 and FourPhonon 1.3, with our own scripts for the force constants", "known_error": "In our test of r²SCAN near 300 K on 44 crystals that are bonded in three dimensions, it lay typically 13% above single crystals' measured values and 50% above polycrystals', and one in ten was off by a factor of 2."}, "notes": ["The crystal is taken as perfectly ordered, and any mixing of its elements on one kind of site, as in a solid solution, would usually lower the conductivity, and greatly if their masses differ widely.", "The conductivity is a mean over directions, for the perfect lattice as it is at 0 K, whether or not that survives to this temperature.", "The force constants were fitted to the forces in 90 randomly displaced supercells, with Born charges found by perturbation theory with r²SCAN.", "The strongest bonds set the cubic forces' share, which says little of a loosely held atom.", "The carriers' medians are weighted by the heat that each mode carries, and that of the free path needn't be the product of the other two. These medians follow whichever modes still carry the heat, so more scattering can raise them.", "The carriers' speed along a direction is only its part that way, and the figures that name no direction are of the mean.", "Branches are counted from the lowest at each wavevector.", "The phonons' mesh has 1,183 wavevectors, and a listed mode's share of the heat is that of all its equivalent wavevectors together. The modes nearest Γ also stand for the longer waves that the mesh misses, so their shares, and those of the lowest frequencies, depend on the mesh.", "Tunnelling between branches is in the conductivity, and is left out of the shares of the heat and of the medians.", "The grains' walls are taken to scatter every phonon. The values by axis within one grain have the bulk crystal's tunnelling.", "Wavevectors q are in the reciprocal axes of the conventional cell."], "values": {"conductivity_W_per_m_K": 7.9, "conductivity_by_axis_W_per_m_K": {"a": 10, "b": 10, "c": 3.7}, "isotopically_pure_conductivity_W_per_m_K": 8.1, "conductivity_in_100_nm_grains_W_per_m_K": 5.5, "conductivity_by_axis_within_one_100_nm_grain_W_per_m_K": {"a": 7.3, "b": 7.3, "c": 1.7}, "frequency_below_which_heat_is_carried_in_100_nm_grains_cm-1": {"50%": 83, "90%": 350}, "percent_of_heat_by_the_lowest_three_branches_in_100_nm_grains": 49, "lattice_thermal_diffusivity_mm2_per_s": 3.9, "isochoric_heat_capacity_MJ_per_m3_K": 2.04, "heat_carriers": {"median_free_path_nm": 30, "median_speed_km_per_s": 2.4, "median_lifetime_ps": 13, "percent_of_heat_capacity_that_carries_half_the_heat": 2.9}, "heat_carriers_along_the_best_direction": {"median_speed_km_per_s": 1.9, "median_lifetime_ps": 12, "percent_of_heat_capacity_that_carries_half_the_heat": 2.5}, "heat_carriers_along_the_worst_direction": {"median_speed_km_per_s": 2.0, "median_lifetime_ps": 40, "percent_of_heat_capacity_that_carries_half_the_heat": 0.13}, "frequency_below_which_heat_is_carried_cm-1": {"50%": 68, "90%": 327}, "percent_of_heat_by_frequency_cm-1": {"0 to 50": 35, "50 to 100": 39, "100 to 150": 10, "150 to 200": 2, "200 to 250": 1, "250 to 300": 1, "300 to 350": 5, "350 to 400": 4, "over 400": 3}, "percent_of_heat_by_branch": {"1": 20, "2": 20, "3": 22, "4": 7, "5": 5, "6": 5, "7 to 24": 22}, "modes_that_carry_the_most_heat": [{"branch": 3, "at": "q = (0, 0, 1/7)", "equivalent_wavevectors": 2, "frequency_cm-1": 22, "speed_km_per_s": 4.2, "lifetime_ps": 240, "percent_of_heat": 3.9}, {"branch": 3, "at": "q = (1/13, 0, 0)", "equivalent_wavevectors": 4, "frequency_cm-1": 35, "speed_km_per_s": 5.4, "lifetime_ps": 38, "percent_of_heat": 2.7}, {"branch": 3, "at": "q = (1/13, 0, 1/7)", "equivalent_wavevectors": 8, "frequency_cm-1": 40, "speed_km_per_s": 4.8, "lifetime_ps": 26, "percent_of_heat": 2.3}, {"branch": 1, "at": "q = (1/13, 0, 1/7)", "equivalent_wavevectors": 8, "frequency_cm-1": 22, "speed_km_per_s": 2.6, "lifetime_ps": 84, "percent_of_heat": 2.3}, {"branch": 2, "at": "q = (1/13, 0, 0)", "equivalent_wavevectors": 4, "frequency_cm-1": 18, "speed_km_per_s": 2.8, "lifetime_ps": 110, "percent_of_heat": 2.2}, {"branch": 3, "at": "q = (1/13, 1/13, 0)", "equivalent_wavevectors": 4, "frequency_cm-1": 46, "speed_km_per_s": 4.8, "lifetime_ps": 46, "percent_of_heat": 2.1}, {"branch": 3, "at": "q = (1/13, 1/13, 1/7)", "equivalent_wavevectors": 8, "frequency_cm-1": 49, "speed_km_per_s": 4.4, "lifetime_ps": 30, "percent_of_heat": 2.1}, {"branch": 2, "at": "q = (1/13, 0, 1/7)", "equivalent_wavevectors": 8, "frequency_cm-1": 23, "speed_km_per_s": 2.6, "lifetime_ps": 45, "percent_of_heat": 1.2}], "heat_capacity_weighted_anharmonic_linewidth_percent_of_frequency": 2.0, "cubic_forces_at_classical_thermal_displacements_percent_of_harmonic": 17, "four_phonon_percent_of_heat_carrying_phonons_scattering": 7, "tunnelling_percent_of_conductivity": 2}, "structure": {"origin_choice": 2, "cell": {"a": 4.028, "c": 8.94}, "sites": [["La", "2c", 0.25, 0.25, 0.3608], ["Zn", "2a", 0.75, 0.25, 0], ["P", "2c", 0.25, 0.25, 0.8388], ["O", "2b", 0.75, 0.25, 0.5]], "relaxed_in": "r²SCAN", "starting_structure": "a calculated one from the Materials Project"}, "ground_state": {"method": "r²SCAN", "program": "dft", "energy_above_hull_meV_per_atom": 0, "magnetic_order": "none"}, "notes_on_the_results": {"notes": ["The conductivity would be 8% higher without four-phonon scattering, and 4% lower in the relaxation-time approximation.", "Our own correction for the longest sound waves, which phono3py's mesh samples poorly, gives 8% of the conductivity.", "By the fitted force constants, the lowest optical mode at Γ is 63 cm⁻¹, moving the atoms mostly perpendicular to c, with 51% of its kinetic energy on Zn, 35% on La and 11% on P; and the lowest mode of the waves that double the cell, at Z, is 38 cm⁻¹, moving the atoms mostly perpendicular to c, with 92% of its kinetic energy on La. Under 40 cm⁻¹ the fit can be off by tens of cm⁻¹, and can hide a weak instability.", "A separate calculation of its harmonic spectrum, by frozen waves, found no imaginary mode at its own wavevectors.", "The remaining notes are on the crystal's structure and ground state.", "At its size, the gap in r²SCAN is typically 20 to 40% too narrow, by our tests, and can be under half the real one."]}, "run_times": {"this_property": ["Drawing of randomly displaced supercells: 1 s on 4 vCPUs (AMD EPYC).", "r²SCAN single point, 82 runs: from 14 s (24 atoms, 12 k-points) to 33 s (40 atoms, 2×2×2 k-mesh) on 4 vCPUs (AMD EPYC), summing to 33 min.", "r²SCAN single point, 12 runs: from 12 s (24 atoms, 36 k-points) to 28 s (40 atoms, 3×3×3 k-mesh) on 16 vCPUs, summing to 3.3 min.", "r²SCAN DFPT permittivity and Born charges with their ground state (8 atoms, 144 k-points, 486-point k-mesh for the density and further k-points of its own for the field's response): 32 s on 16 vCPUs (AMD EPYC).", "phono3py and FourPhonon, phonon Boltzmann transport with three-phonon scattering and randomly sampled four-phonon processes, after a fit of force constants to given forces (8 atoms, 1,183 three-phonon q-points): 2.3 min on 16 vCPUs (AMD EPYC).", "Together these used 3.8 vCPU-hours."]}}